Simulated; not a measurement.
{"material": "amorphous Ga₀.₇La₀.₃O₁.₅ on 4H-SiC", "family": "amorphous insulators on GaN and silicon carbide", "design": {"channel": "4H-SiC", "host": "Ga", "guest": "La", "share": 0.3, "nitrogen": 0}, "what": "one periodic stack of amorphous Ga₀.₇La₀.₃O₁.₅ and 4H-SiC(0001), with two interfaces", "formula": "Ga28La12C120H24O72Si120", "method": "Quenched from the melt with the learned potential PET-MAD, and partly relaxed in r²SCAN with the channel's inner planes held. The barriers use this stack's line-up, HSE06 edges for the channel, and dielectric-dependent PBE0 edges for the vibrating glass. The channel is two mirrored halves, whose backs are capped with hydrogen and face each other across a gap.", "check_against_measurements": {"summary": "Barriers for holes were compared with 18 photoemission values from three groups, mostly of simple oxides on GaN. A change of insulator within one group's values was 0.63 eV off, against 1.03 eV for predicting no change, but among the metal oxides alone it was hardly better than predicting no change. Barriers for electrons failed the same check (1.6 eV off, no better than no change), and oxynitrides, the interface's own dipole and the other properties are unchecked.", "properties": {"barrier for holes": {"bar": "missed, with an error in a change of 0.63 eV, where 0.5 was allowed and predicting no change gives 1.03", "least_change_taken_as_resolved": "0.65 eV"}}, "failed": {"barrier for electrons": "an error in a change of 1.63 eV, against a bar of 0.50 and 1.60 for predicting no change"}}, "known_limit": "Against 12 measured cases on GaN and SiC, ten of this method's conduction edges were within about 0.8 eV, as often high as low. MgO's was about 3 eV too low, and that of an oxide of Al and Ti 1.5 eV too high. So a change in the barrier for electrons between insulators was no better than predicting none.", "caveats": ["By our own rule, a cell is partly crystallised if its cations' strongest Bragg peak is over half a perfect crystal's. Glassy ones have 0.15 to 0.4 of it, and some lie between.", "The hybrid's gaps of these glasses can miss those of real films by about 2 eV either way. Silica's is 9.9 eV against a measured 8.9 (Afanas'ev and Stesmans, 2000), and MgO's barriers on GaN are 2.3 eV for holes and 0.1 for electrons, against a measured 1.2 and 2.8 (Supardan and colleagues, 2019)."], "quench_ps": 14.1, "partly_crystallised": false, "strongest_bragg_peak_of_the_cations": 0.199, "barriers_ev": {"electrons": -0.383, "holes": 2.312}, "r2scan_gap_at_one_k_point_ev": 2.215, "largest_force_left_ev_angstrom": 0.097, "structure_from_learned_potential": {"lattice_angstrom": [[9.228, 5.328, 0.0], [-9.228, 5.328, 0.0], [0.0, 0.0, 45.152]], "sites_fractional": [["Si", 0.9999, 0.5007, 0.6055], ["Si", 0.1696, 0.8335, 0.6102], ["Si", 0.0039, 0.0046, 0.6081], ["Si", 0.1696, 0.3361, 0.6051], ["Si", 0.3361, 0.6677, 0.6068], ["Si", 0.3327, 0.1653, 0.6084], ["Si", 0.5024, 0.5026, 0.6065], ["Si", 0.6695, 0.8341, 0.6054], ["Si", 0.5019, 0.9975, 0.6078], ["Si", 0.6673, 0.3327, 0.607], ["Si", 0.8348, 0.6664, 0.6063], ["Si", 0.8364, 0.1684, 0.6071], ["C", 0.1685, 0.6683, 0.5938], ["C", 0.3349, 0.9991, 0.5944], ["C", 0.1687, 0.1677, 0.5929], ["C", 0.336, 0.5019, 0.5923], ["C", 0.502, 0.8333, 0.5926], ["C", 0.5003, 0.333, 0.5939], ["C", 0.6694, 0.6678, 0.5924], ["C", 0.8364, 0.0021, 0.5932], ["C", 0.668, 0.166, 0.5937], ["C", 0.8331, 0.4999, 0.5923], ["C", 0.0034, 0.8357, 0.5948], ["C", 0.0008, 0.3339, 0.5924], ["Si", 0.1671, 0.6676, 0.5516], ["Si", 0.3332, 0.9994, 0.5521], ["Si", 0.167, 0.1664, 0.5513], ["Si", 0.3339, 0.5005, 0.5509], ["Si", 0.5, 0.8334, 0.551], ["Si", 0.4997, 0.3329, 0.5517], ["Si", 0.6671, 0.6667, 0.5509], ["Si", 0.8341, 0.0006, 0.5512], ["Si", 0.6666, 0.1664, 0.5515], ["Si", 0.833, 0.4999, 0.5509], ["Si", 0.0012, 0.8341, 0.552], ["Si", 0.9998, 0.3332, 0.5508], ["C", 0.1667, 0.5, 0.5373], ["C", 0.3333, 0.8333, 0.5373], ["C", 0.1667, 1.0, 0.5373], ["C", 0.3333, 0.3333, 0.5373], ["C", 0.5, 0.6667, 0.5373], ["C", 0.5, 0.1667, 0.5373], ["C", 0.6667, 0.5, 0.5373], ["C", 0.8333, 0.8333, 0.5373], ["C", 0.6667, 1.0, 0.5373], ["C", 0.8333, 0.3333, 0.5373], ["C", 0.0, 0.6667, 0.5373], ["C", 0.0, 0.1667, 0.5373], ["Si", 0.1667, 0.5, 0.4954], ["Si", 0.3333, 0.8333, 0.4954], ["Si", 0.1667, 1.0, 0.4954], ["Si", 0.3333, 0.3333, 0.4954], ["Si", 0.5, 0.6667, 0.4954], ["Si", 0.5, 0.1667, 0.4954], ["Si", 0.6667, 0.5, 0.4954], ["Si", 0.8333, 0.8333, 0.4954], ["Si", 0.6667, 1.0, 0.4954], ["Si", 0.8333, 0.3333, 0.4954], ["Si", 0.0, 0.6667, 0.4954], ["Si", 0.0, 0.1667, 0.4954], ["C", 0.1667, 0.6667, 0.4814], ["C", 0.3333, 0.0, 0.4814], ["C", 0.1667, 0.1667, 0.4814], ["C", 0.3333, 0.5, 0.4814], ["C", 0.5, 0.8333, 0.4814], ["C", 0.5, 0.3333, 0.4814], ["C", 0.6667, 0.6667, 0.4814], ["C", 0.8333, 0.0, 0.4814], ["C", 0.6667, 0.1667, 0.4814], ["C", 0.8333, 0.5, 0.4814], ["C", 0.0, 0.8333, 0.4814], ["C", 0.0, 0.3333, 0.4814], ["Si", 0.1667, 0.6667, 0.4396], ["Si", 0.3333, 0.0, 0.4396], ["Si", 0.1667, 0.1667, 0.4396], ["Si", 0.3333, 0.5, 0.4396], ["Si", 0.5, 0.8333, 0.4396], ["Si", 0.5, 0.3333, 0.4396], ["Si", 0.6667, 0.6667, 0.4396], ["Si", 0.8333, 0.0, 0.4396], ["Si", 0.6667, 0.1667, 0.4396], ["Si", 0.8333, 0.5, 0.4396], ["Si", 0.0, 0.8333, 0.4396], ["Si", 0.0, 0.3333, 0.4396], ["C", 1.0, 0.5, 0.4258], ["C", 0.1667, 0.8333, 0.4258], ["C", 0.0, 0.0, 0.4258], ["C", 0.1667, 0.3333, 0.4258], ["C", 0.3333, 0.6667, 0.4258], ["C", 0.3333, 0.1667, 0.4258], ["C", 0.5, 0.5, 0.4258], ["C", 0.6667, 0.8333, 0.4258], ["C", 0.5, 1.0, 0.4258], ["C", 0.6667, 0.3333, 0.4258], ["C", 0.8333, 0.6667, 0.4258], ["C", 0.8333, 0.1667, 0.4258], ["Si", 1.0, 0.5, 0.3839], ["Si", 0.1667, 0.8333, 0.3839], ["Si", 0.0, 0.0, 0.3839], ["Si", 0.1667, 0.3333, 0.3839], ["Si", 0.3333, 0.6667, 0.3839], ["Si", 0.3333, 0.1667, 0.3839], ["Si", 0.5, 0.5, 0.3839], ["Si", 0.6667, 0.8333, 0.3839], ["Si", 0.5, 1.0, 0.3839], ["Si", 0.6667, 0.3333, 0.3839], ["Si", 0.8333, 0.6667, 0.3839], ["Si", 0.8333, 0.1667, 0.3839], ["C", 0.1667, 0.6667, 0.3699], ["C", 0.3333, 0.0, 0.3699], ["C", 0.1667, 0.1667, 0.3699], ["C", 0.3333, 0.5, 0.3699], ["C", 0.5, 0.8333, 0.3699], ["C", 0.5, 0.3333, 0.3699], ["C", 0.6667, 0.6667, 0.3699], ["C", 0.8333, 0.0, 0.3699], ["C", 0.6667, 0.1667, 0.3699], ["C", 0.8333, 0.5, 0.3699], ["C", 0.0, 0.8333, 0.3699], ["C", 0.0, 0.3333, 0.3699], ["H", 0.1667, 0.6667, 0.3462], ["H", 0.3333, 0.0, 0.3462], ["H", 0.1667, 0.1667, 0.3462], ["H", 0.3333, 0.5, 0.3462], ["H", 0.5, 0.8333, 0.3462], ["H", 0.5, 0.3333, 0.3462], ["H", 0.6667, 0.6667, 0.3462], ["H", 0.8333, 0.0, 0.3462], ["H", 0.6667, 0.1667, 0.3462], ["H", 0.8333, 0.5, 0.3462], ["H", 0.0, 0.8333, 0.3462], ["H", 0.0, 0.3333, 0.3462], ["Si", 0.9978, 0.502, 0.9992], ["Si", 0.167, 0.8355, 0.0006], ["Si", 0.9987, 0.0013, 0.9983], ["Si", 0.1638, 0.3307, 0.0009], ["Si", 0.3307, 0.6689, 0.001], ["Si", 0.329, 0.1679, 0.0002], ["Si", 0.4984, 0.501, 0.0017], ["Si", 0.6641, 0.8338, 0.9988], ["Si", 0.4979, 0.001, 0.002], ["Si", 0.665, 0.3339, 0.9993], ["Si", 0.8337, 0.6696, 0.9989], ["Si", 0.8306, 0.166, 0.0003], ["C", 0.1632, 0.6671, 0.0138], ["C", 0.3315, 0.0028, 0.0145], ["C", 0.1635, 0.1657, 0.0141], ["C", 0.3301, 0.5, 0.0146], ["C", 0.4989, 0.8339, 0.0142], ["C", 0.4981, 0.3327, 0.0133], ["C", 0.6666, 0.6684, 0.0135], ["C", 0.8321, 0.9998, 0.013], ["C", 0.6657, 0.1681, 0.0144], ["C", 0.8318, 0.5013, 0.0133], ["C", 0.9996, 0.8357, 0.0132], ["C", 0.9982, 0.3348, 0.0132], ["Si", 0.1655, 0.6664, 0.0558], ["Si", 0.3328, 0.0006, 0.0561], ["Si", 0.1659, 0.1661, 0.0559], ["Si", 0.3326, 0.5, 0.0561], ["Si", 0.5002, 0.8333, 0.0559], ["Si", 0.4998, 0.3329, 0.0557], ["Si", 0.6671, 0.6674, 0.0556], ["Si", 0.8331, 0.9997, 0.0553], ["Si", 0.6668, 0.1672, 0.056], ["Si", 0.8332, 0.5003, 0.0554], ["Si", 0.9997, 0.8338, 0.0554], ["Si", 0.9996, 0.3338, 0.0556], ["C", 0.1667, 0.5, 0.0696], ["C", 0.3333, 0.8333, 0.0696], ["C", 0.1667, 1.0, 0.0696], ["C", 0.3333, 0.3333, 0.0696], ["C", 0.5, 0.6667, 0.0696], ["C", 0.5, 0.1667, 0.0696], ["C", 0.6667, 0.5, 0.0696], ["C", 0.8333, 0.8333, 0.0696], ["C", 0.6667, 1.0, 0.0696], ["C", 0.8333, 0.3333, 0.0696], ["C", 0.0, 0.6667, 0.0696], ["C", 0.0, 0.1667, 0.0696], ["Si", 0.1667, 0.5, 0.1115], ["Si", 0.3333, 0.8333, 0.1115], ["Si", 0.1667, 1.0, 0.1115], ["Si", 0.3333, 0.3333, 0.1115], ["Si", 0.5, 0.6667, 0.1115], ["Si", 0.5, 0.1667, 0.1115], ["Si", 0.6667, 0.5, 0.1115], ["Si", 0.8333, 0.8333, 0.1115], ["Si", 0.6667, 1.0, 0.1115], ["Si", 0.8333, 0.3333, 0.1115], ["Si", 0.0, 0.6667, 0.1115], ["Si", 0.0, 0.1667, 0.1115], ["C", 0.1667, 0.6667, 0.1255], ["C", 0.3333, 0.0, 0.1255], ["C", 0.1667, 0.1667, 0.1255], ["C", 0.3333, 0.5, 0.1255], ["C", 0.5, 0.8333, 0.1255], ["C", 0.5, 0.3333, 0.1255], ["C", 0.6667, 0.6667, 0.1255], ["C", 0.8333, 0.0, 0.1255], ["C", 0.6667, 0.1667, 0.1255], ["C", 0.8333, 0.5, 0.1255], ["C", 0.0, 0.8333, 0.1255], ["C", 0.0, 0.3333, 0.1255], ["Si", 0.1667, 0.6667, 0.1673], ["Si", 0.3333, 0.0, 0.1673], ["Si", 0.1667, 0.1667, 0.1673], ["Si", 0.3333, 0.5, 0.1673], ["Si", 0.5, 0.8333, 0.1673], ["Si", 0.5, 0.3333, 0.1673], ["Si", 0.6667, 0.6667, 0.1673], ["Si", 0.8333, 0.0, 0.1673], ["Si", 0.6667, 0.1667, 0.1673], ["Si", 0.8333, 0.5, 0.1673], ["Si", 0.0, 0.8333, 0.1673], ["Si", 0.0, 0.3333, 0.1673], ["C", 1.0, 0.5, 0.1811], ["C", 0.1667, 0.8333, 0.1811], ["C", 0.0, 0.0, 0.1811], ["C", 0.1667, 0.3333, 0.1811], ["C", 0.3333, 0.6667, 0.1811], ["C", 0.3333, 0.1667, 0.1811], ["C", 0.5, 0.5, 0.1811], ["C", 0.6667, 0.8333, 0.1811], ["C", 0.5, 1.0, 0.1811], ["C", 0.6667, 0.3333, 0.1811], ["C", 0.8333, 0.6667, 0.1811], ["C", 0.8333, 0.1667, 0.1811], ["Si", 1.0, 0.5, 0.2231], ["Si", 0.1667, 0.8333, 0.2231], ["Si", 0.0, 0.0, 0.2231], ["Si", 0.1667, 0.3333, 0.2231], ["Si", 0.3333, 0.6667, 0.2231], ["Si", 0.3333, 0.1667, 0.2231], ["Si", 0.5, 0.5, 0.2231], ["Si", 0.6667, 0.8333, 0.2231], ["Si", 0.5, 1.0, 0.2231], ["Si", 0.6667, 0.3333, 0.2231], ["Si", 0.8333, 0.6667, 0.2231], ["Si", 0.8333, 0.1667, 0.2231], ["C", 0.1667, 0.6667, 0.237], ["C", 0.3333, 0.0, 0.237], ["C", 0.1667, 0.1667, 0.237], ["C", 0.3333, 0.5, 0.237], ["C", 0.5, 0.8333, 0.237], ["C", 0.5, 0.3333, 0.237], ["C", 0.6667, 0.6667, 0.237], ["C", 0.8333, 0.0, 0.237], ["C", 0.6667, 0.1667, 0.237], ["C", 0.8333, 0.5, 0.237], ["C", 0.0, 0.8333, 0.237], ["C", 0.0, 0.3333, 0.237], ["H", 0.1667, 0.6667, 0.2607], ["H", 0.3333, 0.0, 0.2607], ["H", 0.1667, 0.1667, 0.2607], ["H", 0.3333, 0.5, 0.2607], ["H", 0.5, 0.8333, 0.2607], ["H", 0.5, 0.3333, 0.2607], ["H", 0.6667, 0.6667, 0.2607], ["H", 0.8333, 0.0, 0.2607], ["H", 0.6667, 0.1667, 0.2607], ["H", 0.8333, 0.5, 0.2607], ["H", 0.0, 0.8333, 0.2607], ["H", 0.0, 0.3333, 0.2607], ["O", 0.0646, 0.6207, 0.8291], ["O", 0.2431, 0.1473, 0.7999], ["O", 0.8499, 0.1742, 0.6442], ["La", 0.6485, 0.6507, 0.928], ["O", 0.6888, 0.5264, 0.6896], ["O", 0.1808, 0.4628, 0.8629], ["O", 0.6703, 0.3325, 0.9629], ["Ga", 0.6665, 0.6707, 0.6677], ["O", 0.194, 0.7655, 0.8856], ["O", 0.4122, 0.0887, 0.854], ["O", 0.1843, 0.9883, 0.9151], ["O", 0.4981, 0.6674, 0.6868], ["Ga", 0.5993, 0.7601, 0.7908], ["O", 0.6775, 0.0266, 0.8585], ["O", 0.1811, 0.8421, 0.9642], ["O", 0.5632, 0.3155, 0.7818], ["O", 0.1675, 0.8251, 0.6462], ["O", 0.3878, 0.88, 0.6976], ["O", 0.5053, 0.5201, 0.6425], ["La", 0.1489, 0.7068, 0.7783], ["O", 0.0038, 0.0096, 0.9619], ["Ga", 0.8284, 0.3326, 0.946], ["Ga", 0.7272, 0.3341, 0.7607], ["O", 0.6763, 0.8363, 0.6421], ["O", 0.0721, 0.6986, 0.7118], ["La", 0.3152, 0.1096, 0.7526], ["Ga", 0.3352, 0.5064, 0.6676], ["O", 0.6166, 0.809, 0.898], ["O", 0.3688, 0.9069, 0.766], ["Ga", 0.2141, 0.6534, 0.8558], ["Ga", 0.2022, 0.8563, 0.6856], ["O", 0.211, 0.289, 0.7495], ["La", 0.9931, 0.0003, 0.7981], ["O", 0.4865, 0.5003, 0.9656], ["Ga", 0.4142, 0.8154, 0.7343], ["O", 0.8219, 0.8284, 0.6884], ["Ga", 0.0619, 0.5184, 0.714], ["O", 0.122, 0.2257, 0.9042], ["Ga", 0.3025, 0.9692, 0.8837], ["O", 0.4103, 0.3686, 0.8669], ["O", 0.2087, 0.4991, 0.7904], ["La", 0.6198, 0.3387, 0.8799], ["Ga", 0.0404, 0.2188, 0.7285], ["O", 0.4877, 0.0001, 0.966], ["Ga", 0.615, 0.5104, 0.7696], ["O", 0.4978, 0.2327, 0.7169], ["Ga", 0.2766, 0.3927, 0.8879], ["O", 0.0782, 0.8735, 0.7659], ["O", 0.8224, 0.6504, 0.6427], ["Ga", 0.1454, 0.1294, 0.9361], ["O", 0.7741, 0.3022, 0.8467], ["O", 0.6805, 0.9837, 0.6901], ["O", 0.9833, 0.4891, 0.6418], ["Ga", 0.7713, 0.7084, 0.8308], ["O", 0.9233, 0.8768, 0.8411], ["O", 0.5099, 0.9865, 0.6439], ["O", 0.2672, 0.6236, 0.7391], ["La", 0.6417, 1.0, 0.9273], ["Ga", 0.0235, 0.3534, 0.7853], ["Ga", 0.5079, 0.8328, 0.668], ["O", 0.8253, 0.1715, 0.9639], ["O", 0.1706, 0.3486, 0.6414], ["Ga", 0.3363, 0.0079, 0.9452], ["O", 0.9969, 0.36, 0.743], ["O", 0.84, 0.6784, 0.9628], ["O", 0.9885, 0.4993, 0.9616], ["O", 0.1598, 0.4715, 0.6878], ["Ga", 0.328, 0.4945, 0.7539], ["O", 0.3227, 0.6611, 0.9648], ["La", 0.9156, 0.2121, 0.8655], ["O", 0.1758, 0.0064, 0.7], ["Ga", 0.7223, 0.013, 0.7545], ["O", 0.3153, 0.158, 0.9627], ["O", 0.3858, 0.5326, 0.9139], ["O", 0.0081, 0.0235, 0.6446], ["La", 0.309, 0.3644, 0.8198], ["Ga", 0.8452, 0.9976, 0.6706], ["La", 0.0123, 0.701, 0.9252], ["O", 0.4541, 0.0462, 0.9117], ["O", 0.7521, 0.7151, 0.7854], ["Ga", 0.5025, 0.3974, 0.7042], ["O", 0.7819, 0.558, 0.9042], ["Ga", 0.5695, 0.8258, 0.8601], ["O", 0.7971, 0.2653, 0.9081], ["La", 0.8875, 0.7622, 0.7294], ["O", 0.4688, 0.5542, 0.7871], ["O", 0.6012, 0.7152, 0.8334], ["La", 0.6252, 0.1628, 0.6859], ["La", 0.5469, 0.061, 0.8196], ["O", 0.1726, 0.3257, 0.964], ["O", 0.3486, 0.672, 0.6431], ["O", 0.8782, 0.4012, 0.7903], ["Ga", 0.8719, 0.4772, 0.8272], ["O", 0.3215, 0.1563, 0.644], ["O", 0.0127, 0.2286, 0.8152], ["Ga", 0.3194, 0.501, 0.9508], ["O", 0.6743, 0.3321, 0.6434], ["O", 0.7365, 0.5268, 0.8369], ["Ga", 0.8202, 0.4938, 0.6639], ["O", 0.0133, 0.1708, 0.689], ["O", 0.4992, 0.4998, 0.7369], ["Ga", 0.1878, 0.1479, 0.6717], ["O", 0.9076, 0.0459, 0.748], ["O", 0.5782, 0.8181, 0.7488], ["O", 0.6813, 0.1559, 0.746], ["O", 0.6604, 0.8353, 0.9626], ["O", 0.8769, 0.3935, 0.6917], ["O", 0.7815, 0.5215, 0.7497], ["Ga", 0.0072, 0.3409, 0.6635], ["O", 0.3956, 0.7944, 0.8417], ["O", 0.3247, 0.3398, 0.6872], ["O", 0.6918, 0.9643, 0.7959]]}, "structure_after_r2scan": {"lattice_angstrom": [[9.228, 5.328, 0.0], [-9.228, 5.328, 0.0], [0.0, 0.0, 45.152]], "sites_fractional": [["Si", 0.9998, 0.5, 0.6054], ["Si", 0.169, 0.8324, 0.6099], ["Si", 0.0035, 0.0034, 0.6078], ["Si", 0.1694, 0.3352, 0.6049], ["Si", 0.3358, 0.6669, 0.6067], ["Si", 0.3323, 0.1643, 0.6082], ["Si", 0.5018, 0.5014, 0.6064], ["Si", 0.6692, 0.8331, 0.6053], ["Si", 0.5016, 0.9966, 0.6075], ["Si", 0.667, 0.3317, 0.6068], ["Si", 0.8343, 0.6653, 0.6061], ["Si", 0.8361, 0.1675, 0.607], ["C", 0.1683, 0.6673, 0.5937], ["C", 0.3348, 0.9984, 0.5943], ["C", 0.1683, 0.167, 0.5929], ["C", 0.3356, 0.501, 0.5922], ["C", 0.5019, 0.8325, 0.5926], ["C", 0.5001, 0.3322, 0.5939], ["C", 0.6691, 0.6669, 0.5923], ["C", 0.8359, 0.0011, 0.5933], ["C", 0.6678, 0.1653, 0.5937], ["C", 0.8331, 0.4992, 0.5922], ["C", 0.0028, 0.8347, 0.5947], ["C", 0.0007, 0.3332, 0.5924], ["Si", 0.1671, 0.6673, 0.5516], ["Si", 0.3333, 0.9993, 0.552], ["Si", 0.1669, 0.1663, 0.5513], ["Si", 0.3338, 0.5003, 0.5509], ["Si", 0.5, 0.8331, 0.5511], ["Si", 0.4997, 0.3328, 0.5516], ["Si", 0.667, 0.6665, 0.5509], ["Si", 0.834, 0.0004, 0.5513], ["Si", 0.6666, 0.1662, 0.5515], ["Si", 0.833, 0.4998, 0.5509], ["Si", 0.001, 0.8339, 0.552], ["Si", 0.9997, 0.333, 0.5508], ["C", 0.1667, 0.5, 0.5373], ["C", 0.3333, 0.8333, 0.5373], ["C", 0.1667, 1.0, 0.5373], ["C", 0.3333, 0.3333, 0.5373], ["C", 0.5, 0.6667, 0.5373], ["C", 0.5, 0.1667, 0.5373], ["C", 0.6667, 0.5, 0.5373], ["C", 0.8333, 0.8333, 0.5373], ["C", 0.6667, 1.0, 0.5373], ["C", 0.8333, 0.3333, 0.5373], ["C", 0.0, 0.6667, 0.5373], ["C", 0.0, 0.1667, 0.5373], ["Si", 0.1667, 0.5, 0.4954], ["Si", 0.3333, 0.8333, 0.4954], ["Si", 0.1667, 1.0, 0.4954], ["Si", 0.3333, 0.3333, 0.4954], ["Si", 0.5, 0.6667, 0.4954], ["Si", 0.5, 0.1667, 0.4954], ["Si", 0.6667, 0.5, 0.4954], ["Si", 0.8333, 0.8333, 0.4954], ["Si", 0.6667, 1.0, 0.4954], ["Si", 0.8333, 0.3333, 0.4954], ["Si", 0.0, 0.6667, 0.4954], ["Si", 0.0, 0.1667, 0.4954], ["C", 0.1667, 0.6667, 0.4814], ["C", 0.3333, 0.0, 0.4814], ["C", 0.1667, 0.1667, 0.4814], ["C", 0.3333, 0.5, 0.4814], ["C", 0.5, 0.8333, 0.4814], ["C", 0.5, 0.3333, 0.4814], ["C", 0.6667, 0.6667, 0.4814], ["C", 0.8333, 0.0, 0.4814], ["C", 0.6667, 0.1667, 0.4814], ["C", 0.8333, 0.5, 0.4814], ["C", 0.0, 0.8333, 0.4814], ["C", 0.0, 0.3333, 0.4814], ["Si", 0.1667, 0.6667, 0.4396], ["Si", 0.3333, 0.0, 0.4396], ["Si", 0.1667, 0.1667, 0.4396], ["Si", 0.3333, 0.5, 0.4396], ["Si", 0.5, 0.8333, 0.4396], ["Si", 0.5, 0.3333, 0.4396], ["Si", 0.6667, 0.6667, 0.4396], ["Si", 0.8333, 0.0, 0.4396], ["Si", 0.6667, 0.1667, 0.4396], ["Si", 0.8333, 0.5, 0.4396], ["Si", 0.0, 0.8333, 0.4396], ["Si", 0.0, 0.3333, 0.4396], ["C", 1.0, 0.5, 0.4258], ["C", 0.1667, 0.8333, 0.4258], ["C", 0.0, 0.0, 0.4258], ["C", 0.1667, 0.3333, 0.4258], ["C", 0.3333, 0.6667, 0.4258], ["C", 0.3333, 0.1667, 0.4258], ["C", 0.5, 0.5, 0.4258], ["C", 0.6667, 0.8333, 0.4258], ["C", 0.5, 1.0, 0.4258], ["C", 0.6667, 0.3333, 0.4258], ["C", 0.8333, 0.6667, 0.4258], ["C", 0.8333, 0.1667, 0.4258], ["Si", 1.0, 0.5, 0.3839], ["Si", 0.1667, 0.8333, 0.3839], ["Si", 0.0, 0.0, 0.3839], ["Si", 0.1667, 0.3333, 0.3839], ["Si", 0.3333, 0.6667, 0.3839], ["Si", 0.3333, 0.1667, 0.3839], ["Si", 0.5, 0.5, 0.3839], ["Si", 0.6667, 0.8333, 0.3839], ["Si", 0.5, 1.0, 0.3839], ["Si", 0.6667, 0.3333, 0.3839], ["Si", 0.8333, 0.6667, 0.3839], ["Si", 0.8333, 0.1667, 0.3839], ["C", 0.1667, 0.6667, 0.3699], ["C", 0.3333, 0.0, 0.3699], ["C", 0.1667, 0.1667, 0.3699], ["C", 0.3333, 0.5, 0.3699], ["C", 0.5, 0.8333, 0.3699], ["C", 0.5, 0.3333, 0.3699], ["C", 0.6667, 0.6667, 0.3699], ["C", 0.8333, 0.0, 0.3699], ["C", 0.6667, 0.1667, 0.3699], ["C", 0.8333, 0.5, 0.3699], ["C", 0.0, 0.8333, 0.3699], ["C", 0.0, 0.3333, 0.3699], ["H", 0.1667, 0.6667, 0.3462], ["H", 0.3333, 0.0, 0.3462], ["H", 0.1667, 0.1667, 0.3462], ["H", 0.3333, 0.5, 0.3462], ["H", 0.5, 0.8333, 0.3462], ["H", 0.5, 0.3333, 0.3462], ["H", 0.6667, 0.6667, 0.3462], ["H", 0.8333, 0.0, 0.3462], ["H", 0.6667, 0.1667, 0.3462], ["H", 0.8333, 0.5, 0.3462], ["H", 0.0, 0.8333, 0.3462], ["H", 0.0, 0.3333, 0.3462], ["Si", 0.9977, 0.5006, 0.9993], ["Si", 0.1669, 0.8347, 0.0006], ["Si", 0.9985, 0.0005, 0.9984], ["Si", 0.1635, 0.3296, 0.0008], ["Si", 0.3306, 0.6679, 0.0007], ["Si", 0.3292, 0.1671, 0.0002], ["Si", 0.498, 0.4997, 0.0016], ["Si", 0.664, 0.8333, 0.9989], ["Si", 0.4975, 0.9999, 0.0019], ["Si", 0.6649, 0.3328, 0.9994], ["Si", 0.834, 0.6688, 0.999], ["Si", 0.8299, 0.1645, 0.0004], ["C", 0.1632, 0.6662, 0.0137], ["C", 0.3315, 0.002, 0.0145], ["C", 0.1637, 0.1651, 0.0141], ["C", 0.33, 0.4992, 0.0145], ["C", 0.4985, 0.8331, 0.0142], ["C", 0.4981, 0.332, 0.0134], ["C", 0.6664, 0.6675, 0.0134], ["C", 0.8319, 0.9989, 0.0131], ["C", 0.6652, 0.1669, 0.0144], ["C", 0.832, 0.5006, 0.0133], ["C", 0.9998, 0.835, 0.0132], ["C", 0.998, 0.3335, 0.0131], ["Si", 0.1654, 0.6661, 0.0557], ["Si", 0.3327, 0.0005, 0.0561], ["Si", 0.1659, 0.1659, 0.0558], ["Si", 0.3325, 0.4998, 0.056], ["Si", 0.5001, 0.8331, 0.0558], ["Si", 0.4998, 0.3326, 0.0556], ["Si", 0.667, 0.6672, 0.0555], ["Si", 0.833, 0.9995, 0.0553], ["Si", 0.6666, 0.1668, 0.0559], ["Si", 0.8332, 0.5002, 0.0553], ["Si", 0.9998, 0.8337, 0.0553], ["Si", 0.9996, 0.3335, 0.0555], ["C", 0.1667, 0.5, 0.0696], ["C", 0.3333, 0.8333, 0.0696], ["C", 0.1667, 1.0, 0.0696], ["C", 0.3333, 0.3333, 0.0696], ["C", 0.5, 0.6667, 0.0696], ["C", 0.5, 0.1667, 0.0696], ["C", 0.6667, 0.5, 0.0696], ["C", 0.8333, 0.8333, 0.0696], ["C", 0.6667, 1.0, 0.0696], ["C", 0.8333, 0.3333, 0.0696], ["C", 0.0, 0.6667, 0.0696], ["C", 0.0, 0.1667, 0.0696], ["Si", 0.1667, 0.5, 0.1115], ["Si", 0.3333, 0.8333, 0.1115], ["Si", 0.1667, 1.0, 0.1115], ["Si", 0.3333, 0.3333, 0.1115], ["Si", 0.5, 0.6667, 0.1115], ["Si", 0.5, 0.1667, 0.1115], ["Si", 0.6667, 0.5, 0.1115], ["Si", 0.8333, 0.8333, 0.1115], ["Si", 0.6667, 1.0, 0.1115], ["Si", 0.8333, 0.3333, 0.1115], ["Si", 0.0, 0.6667, 0.1115], ["Si", 0.0, 0.1667, 0.1115], ["C", 0.1667, 0.6667, 0.1255], ["C", 0.3333, 0.0, 0.1255], ["C", 0.1667, 0.1667, 0.1255], ["C", 0.3333, 0.5, 0.1255], ["C", 0.5, 0.8333, 0.1255], ["C", 0.5, 0.3333, 0.1255], ["C", 0.6667, 0.6667, 0.1255], ["C", 0.8333, 0.0, 0.1255], ["C", 0.6667, 0.1667, 0.1255], ["C", 0.8333, 0.5, 0.1255], ["C", 0.0, 0.8333, 0.1255], ["C", 0.0, 0.3333, 0.1255], ["Si", 0.1667, 0.6667, 0.1673], ["Si", 0.3333, 0.0, 0.1673], ["Si", 0.1667, 0.1667, 0.1673], ["Si", 0.3333, 0.5, 0.1673], ["Si", 0.5, 0.8333, 0.1673], ["Si", 0.5, 0.3333, 0.1673], ["Si", 0.6667, 0.6667, 0.1673], ["Si", 0.8333, 0.0, 0.1673], ["Si", 0.6667, 0.1667, 0.1673], ["Si", 0.8333, 0.5, 0.1673], ["Si", 0.0, 0.8333, 0.1673], ["Si", 0.0, 0.3333, 0.1673], ["C", 1.0, 0.5, 0.1811], ["C", 0.1667, 0.8333, 0.1811], ["C", 0.0, 0.0, 0.1811], ["C", 0.1667, 0.3333, 0.1811], ["C", 0.3333, 0.6667, 0.1811], ["C", 0.3333, 0.1667, 0.1811], ["C", 0.5, 0.5, 0.1811], ["C", 0.6667, 0.8333, 0.1811], ["C", 0.5, 1.0, 0.1811], ["C", 0.6667, 0.3333, 0.1811], ["C", 0.8333, 0.6667, 0.1811], ["C", 0.8333, 0.1667, 0.1811], ["Si", 1.0, 0.5, 0.2231], ["Si", 0.1667, 0.8333, 0.2231], ["Si", 0.0, 0.0, 0.2231], ["Si", 0.1667, 0.3333, 0.2231], ["Si", 0.3333, 0.6667, 0.2231], ["Si", 0.3333, 0.1667, 0.2231], ["Si", 0.5, 0.5, 0.2231], ["Si", 0.6667, 0.8333, 0.2231], ["Si", 0.5, 1.0, 0.2231], ["Si", 0.6667, 0.3333, 0.2231], ["Si", 0.8333, 0.6667, 0.2231], ["Si", 0.8333, 0.1667, 0.2231], ["C", 0.1667, 0.6667, 0.237], ["C", 0.3333, 0.0, 0.237], ["C", 0.1667, 0.1667, 0.237], ["C", 0.3333, 0.5, 0.237], ["C", 0.5, 0.8333, 0.237], ["C", 0.5, 0.3333, 0.237], ["C", 0.6667, 0.6667, 0.237], ["C", 0.8333, 0.0, 0.237], ["C", 0.6667, 0.1667, 0.237], ["C", 0.8333, 0.5, 0.237], ["C", 0.0, 0.8333, 0.237], ["C", 0.0, 0.3333, 0.237], ["H", 0.1667, 0.6667, 0.2607], ["H", 0.3333, 0.0, 0.2607], ["H", 0.1667, 0.1667, 0.2607], ["H", 0.3333, 0.5, 0.2607], ["H", 0.5, 0.8333, 0.2607], ["H", 0.5, 0.3333, 0.2607], ["H", 0.6667, 0.6667, 0.2607], ["H", 0.8333, 0.0, 0.2607], ["H", 0.6667, 0.1667, 0.2607], ["H", 0.8333, 0.5, 0.2607], ["H", 0.0, 0.8333, 0.2607], ["H", 0.0, 0.3333, 0.2607], ["O", 0.0655, 0.6143, 0.8297], ["O", 0.2443, 0.1455, 0.7995], ["O", 0.8498, 0.1723, 0.6442], ["La", 0.6494, 0.6485, 0.929], ["O", 0.6879, 0.5236, 0.6893], ["O", 0.1789, 0.4575, 0.8637], ["O", 0.6701, 0.3311, 0.9631], ["Ga", 0.6662, 0.668, 0.6673], ["O", 0.1938, 0.7614, 0.8861], ["O", 0.411, 0.0795, 0.8532], ["O", 0.1846, 0.9867, 0.9149], ["O", 0.4978, 0.665, 0.6868], ["Ga", 0.598, 0.7544, 0.7909], ["O", 0.6811, 0.0221, 0.8592], ["O", 0.1807, 0.841, 0.9641], ["O", 0.5649, 0.3129, 0.7819], ["O", 0.1662, 0.8229, 0.6458], ["O", 0.3871, 0.8758, 0.6974], ["O", 0.5039, 0.5182, 0.6424], ["La", 0.1539, 0.706, 0.7793], ["O", 0.0029, 0.0086, 0.9621], ["Ga", 0.827, 0.3297, 0.9463], ["Ga", 0.7278, 0.3312, 0.7604], ["O", 0.676, 0.8343, 0.6422], ["O", 0.0718, 0.6943, 0.711], ["La", 0.3166, 0.1049, 0.752], ["Ga", 0.3348, 0.5034, 0.6672], ["O", 0.623, 0.8082, 0.8985], ["O", 0.3702, 0.9035, 0.7656], ["Ga", 0.2148, 0.6487, 0.8565], ["Ga", 0.2024, 0.8524, 0.6851], ["O", 0.2098, 0.2842, 0.7495], ["La", 0.995, 0.9973, 0.7977], ["O", 0.4847, 0.497, 0.9655], ["Ga", 0.4139, 0.81, 0.7338], ["O", 0.8218, 0.8257, 0.6883], ["Ga", 0.0611, 0.5141, 0.7138], ["O", 0.1204, 0.2212, 0.9044], ["Ga", 0.3017, 0.9656, 0.8835], ["O", 0.4075, 0.36, 0.8672], ["O", 0.208, 0.495, 0.7903], ["La", 0.6208, 0.3348, 0.8803], ["Ga", 0.039, 0.2137, 0.7286], ["O", 0.4866, 0.9983, 0.9657], ["Ga", 0.6142, 0.5057, 0.7692], ["O", 0.5, 0.2305, 0.7167], ["Ga", 0.2764, 0.3878, 0.8882], ["O", 0.0798, 0.8692, 0.766], ["O", 0.8204, 0.6481, 0.6426], ["Ga", 0.1452, 0.127, 0.9365], ["O", 0.7739, 0.2972, 0.8465], ["O", 0.68, 0.9809, 0.6901], ["O", 0.9827, 0.4875, 0.6417], ["Ga", 0.7721, 0.7027, 0.83], ["O", 0.9263, 0.8703, 0.8399], ["O", 0.5103, 0.985, 0.6438], ["O", 0.2662, 0.6192, 0.7391], ["La", 0.6403, 0.9972, 0.9274], ["Ga", 0.023, 0.3496, 0.7852], ["Ga", 0.5074, 0.8298, 0.6675], ["O", 0.8232, 0.1683, 0.9639], ["O", 0.1703, 0.3476, 0.6413], ["Ga", 0.3356, 0.0066, 0.945], ["O", 0.997, 0.356, 0.743], ["O", 0.8415, 0.6775, 0.9629], ["O", 0.9883, 0.4965, 0.9616], ["O", 0.16, 0.4691, 0.6877], ["Ga", 0.3264, 0.4892, 0.7537], ["O", 0.3226, 0.6589, 0.9646], ["La", 0.9182, 0.2104, 0.8662], ["O", 0.1774, 0.0031, 0.6998], ["Ga", 0.7207, 0.0076, 0.7546], ["O", 0.3156, 0.1566, 0.9626], ["O", 0.3855, 0.5298, 0.9137], ["O", 0.0073, 0.0213, 0.6445], ["La", 0.3088, 0.3599, 0.8196], ["Ga", 0.8449, 0.9951, 0.6703], ["La", 0.0126, 0.6948, 0.926], ["O", 0.4537, 0.0449, 0.9114], ["O", 0.7509, 0.7097, 0.7853], ["Ga", 0.5021, 0.3939, 0.7038], ["O", 0.7788, 0.55, 0.9051], ["Ga", 0.5724, 0.8212, 0.8605], ["O", 0.7979, 0.2628, 0.9084], ["La", 0.8907, 0.758, 0.7285], ["O", 0.4678, 0.5495, 0.7871], ["O", 0.6034, 0.7112, 0.8336], ["La", 0.6257, 0.1605, 0.6848], ["La", 0.5558, 0.0628, 0.8198], ["O", 0.1724, 0.3244, 0.9638], ["O", 0.3487, 0.6703, 0.6431], ["O", 0.8794, 0.3999, 0.79], ["Ga", 0.8723, 0.4725, 0.827], ["O", 0.3206, 0.1547, 0.6439], ["O", 0.0125, 0.2251, 0.8153], ["Ga", 0.3188, 0.4991, 0.9507], ["O", 0.6744, 0.3306, 0.6433], ["O", 0.7374, 0.5219, 0.8372], ["Ga", 0.8209, 0.4925, 0.6636], ["O", 0.013, 0.1668, 0.6891], ["O", 0.4966, 0.4935, 0.7367], ["Ga", 0.1865, 0.1446, 0.6713], ["O", 0.9064, 0.0415, 0.7484], ["O", 0.5766, 0.8134, 0.749], ["O", 0.6813, 0.1518, 0.7469], ["O", 0.6604, 0.8344, 0.9627], ["O", 0.8771, 0.3905, 0.6915], ["O", 0.78, 0.5172, 0.7489], ["Ga", 0.0075, 0.3401, 0.6631], ["O", 0.3972, 0.7867, 0.8428], ["O", 0.3242, 0.3362, 0.6869], ["O", 0.6912, 0.9585, 0.7961]]}, "definitions": "The barrier for holes is the channel's valence edge less the insulator's, and that for electrons is the insulator's conduction edge less the channel's. By our own rule, the glass's valence edge passes over one filled level for every 20 anions, which in oxides usually puts it 0.2 to 0.7 eV under the highest, and with nitrogen can put it further. Its conduction edge passes over up to as many empty levels that are spread over fewer than ten atoms.", "run_times": ["r²SCAN and HSE06 on the channel's crystal (8 atoms): 8 s on 16 vCPUs (Intel Xeon).", "melt, quench and vibrations of the glass with PET-MAD, 6 runs (110 atoms): 2,266 to 2,457 s each on 4 vCPUs (AMD EPYC).", "r²SCAN relaxation of the glass in the DFT code, 6 runs (110 atoms): 172 to 294 s each on 16 vCPUs (AMD EPYC, Intel Xeon).", "levels of the glass in the DFT code, once with HSE06 and twice with dielectric-dependent PBE0, 6 runs (110 atoms): 344 to 837 s each on 16 vCPUs (AMD EPYC, Intel Xeon).", "melt and quench of the insulator on the channel with PET-MAD, 10 runs (280 atoms): 800 to 2,913 s each on 16 vCPUs (AMD EPYC).", "r²SCAN relaxation of the stack in the DFT code, 10 runs (376 atoms): 217 to 989 s each on 16 vCPUs (AMD EPYC, Intel Xeon)."]}